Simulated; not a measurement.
{"formula": "ZnCr2O4", "space_group": "Fd-3m", "property": "relaxed structure and ground state", "method": {"name": "LAK", "program": "VASP 6.6.1", "in_general": "The crystal is relaxed with density functional theory in VASP, a plane-wave PAW code, using LAK, a meta-GGA functional, with spin. DFT starts from a learned potential's guess (PET-MAD or PET-OMat) where that lies near the starting structure, and from the starting structure too where the guess goes far. A few collinear magnetic orders are tried wherever a moment survives, and the relaxation keeps the starting symmetry unless such an order lowers it. All this is at 0 K, for perfectly ordered crystals, without zero-point energy, spin–orbit coupling, a Hubbard U or long-range dispersion forces. VASP gives the energies, forces and stresses, and our own optimiser moves the atoms and the cell, with the stress corrected for the finite cutoff."}, "values": {"volume_Å3_per_atom": 10.62, "density_g_per_cm3": 5.21, "formation_energy_eV_per_atom": -2.386, "band_gap_eV": 3.01, "least_direct_gap_eV": 3.01, "magnetic_order": "antiferromagnetic", "net_spin_moment_μB_per_formula_unit": 0.0, "largest_atomic_spin_moment_μB": 2.45}, "structure": {"origin_choice": 2, "cell": {"a": 8.409}, "sites": [["Zn", "8a", 0.125, 0.125, 0.125], ["Cr", "16d", 0.5, 0.5, 0.5], ["O", "32e", 0.2616, 0.2616, 0.2616]], "relaxed_in": "LAK", "starting_structure": "a measured one from the Crystallography Open Database", "before_relaxation": {"space_group": "Fd-3m", "origin_choice": 2, "cell": {"a": 8.329}, "sites": [["Zn", "8a", 0.125, 0.125, 0.125], ["Cr", "16d", 0.5, 0.5, 0.5], ["O", "32e", 0.2666, 0.2666, 0.2666]]}}, "measured": ["Measured at 298 K: a = 8.329 Å (Levy, American Mineralogist, 2005; COD 9003703). The relaxed volume is 2.9% larger. In the measured cell, the relaxed fractional coordinates put every atom within 0.08 Å of its measured place. One Zn atom's 4 nearest O in the measured crystal lie at a mean of 2.04 Å, and in the relaxed one the same atoms lie at a mean of 1.99 Å. Either the calculation or the measurement may be at fault, since published coordinates are often much less sure than the cell."], "notes_on_the_results": {"notes": ["Relaxed ZnCr₂O₄: space group Fd-3m, 14 atoms in the primitive cell, 10.62 Å³ per atom, 5.21 g/cm³", "Neighbours: Zn has 4 O at 1.99 Å [ZnO₄ tetrahedron]. Cr has 6 O at 2.01 Å [CrO₆ octahedron, angles 84 to 96°]. O has 1 Zn at 1.99 Å and 3 Cr at 2.01 Å. The shortest Cr–Cr distance is 2.97 Å, Zn–Cr 3.49 Å and Zn–Zn 3.64 Å.", "Formation energy: −2.386 eV per atom, from hcp Zn (space group P6_3/mmc), antiferromagnetic bcc Cr (space group Im-3m) and O₂ molecules.", "Magnetism: antiferromagnetic, with no net moment. Spins are opposed in 2/3 of the Cr–Cr pairs at 2.97 Å. The spins form (210) layers 0.9 Å apart, two up and two down. The moments within atomic spheres, whose radii are about 0.4 of each atom's shortest bond and so grow with it, are Cr ±2.45 μB.", "This is the lowest state found from six collinear starts. On the structure relaxed from parallel spins, rougher runs with fewer k-points give the states these energies in meV per Cr, by the share of Cr–Cr pairs that are opposed: this order (2/3 at 2.98 Å and 1/3 at 5.16 Å), −14.7; 2/3 at 2.98 Å and 2/3 at 5.16 Å, −14.1; half at 2.98 Å and half at 5.16 Å, −10.7; 1/3 at 2.98 Å and 2/3 at 5.16 Å, −7.1; parallel, 0. With each relaxed and with the full k-points, this state lies 17.1 meV per Cr below parallel spins. The list leaves out the state without moments, which lies at +2572.", "This order strains the crystal by up to 0.3% and shifts atoms by up to 0.01 Å, which is averaged out in the structure above.", "Band gap (LAK): 3.01 eV, direct. That is in the zone of the magnetic cell, which is twice as large as the crystal's primitive cell and folds its bands."]}, "run_times": {"this_calculation": ["VASP, LAK single point, 10 runs: from 54 s (14 atoms, 3×3×3 k-mesh, light settings) to 17 min (28 atoms, 32 k-points, spin-polarised, light settings) on 4 vCPUs, summing to 59 min.", "VASP, LAK single point (28 atoms, 64 k-points, spin-polarised): 11 min on 16 vCPUs (Intel Xeon).", "The learned potential PET-OMat, finite-difference Hessian to precondition DFT's relaxation, 3 runs: from 10 s (14 atoms) to 15 s (28 atoms) on 4 vCPUs (AMD EPYC), summing to 38 s.", "VASP, LAK relaxation (14 atoms, 3×3×3 k-mesh, spin-polarised, 3 steps): 6.0 min on 4 vCPUs (Intel Xeon).", "VASP, LAK relaxation, 2 runs (3×3×3 k-mesh, spin-polarised, 4 steps): 6.3 min (14 atoms) and 18 min (28 atoms) on 16 vCPUs (AMD EPYC).", "VASP, LAK single point with band energies (28 atoms, 64 k-points, bands at 117 k-points, spin-polarised): 67 min on 16 vCPUs (AMD EPYC).", "Together these used 31 vCPU-hours."]}}